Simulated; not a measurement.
{"material": "Hf0.25Zr0.75O2 with Sr on 3.12% of the cation sites and compensating vacancies on 1.56% of the O sites, stress-free", "wanted": "its permittivity, stiffness and piezoelectric constants", "series": ["Fluorite oxides with 1 Sr on cation sites and 1 anion vacancy, in a cell of 32 formula units, stress-free: the host changes", "Hf0.25Zr0.75O2 with 1 X on cation sites and 1 anion vacancy, in a cell of 32 formula units, stress-free: the element X changes", "Hf0.25Zr0.75O2 with n Sr on cation sites and n anion vacancies, in a cell of 32 formula units, stress-free: the number n changes"], "method": "Plane-wave PAW DFT in our DFT code, at 0 K, in a neutral periodic cell of 32 formula units, Zr24Hf7SrO63, with a smooth cutoff centred at 570 eV (510 in HSE06). Structures were searched with the learned potential PET-MAD, and relaxed on the forces of r²SCAN+rVV10. The cations are in one fixed quasi-random arrangement. Vacancies and guest anions are on the lowest sites that a search of each stress-free phase found. The search for the tetragonal phase leans against forms in which Hf and Zr lose their eighth bond, so such a form can lie lower. The cell's edges are relaxed and its angles held, but for the monoclinic one. Values in r²SCAN, PBEsol, LDA and HSE06 are each relaxed again in that functional, on its own lattice. Gaps are between the last filled and the first empty level on four k-points that include Γ, after a search for lower electronic states. Optical permittivities and Born charges are by perturbation theory, on k-points that our DFT code refines. The ions' harmonic response, the stiffness and the Berry phases are by finite differences on the k-point (¼, ¼, ¼), and in HSE06 on those four points.", "definitions": "Permittivities are relative and at fixed strain, stiffnesses are at fixed field, and piezoelectric constants are the proper ones. All are those of one domain, with no part from moving walls, hopping defects or a change of phase. Axes 1, 2 and 3 are x, y and z, which lie along or near each cell's a, b and c. In the polar phase a is the long axis, and c points along the polarisation as counted from the fluorite structure. The tetragonal phase has a cell like the fluorite's, and its fourfold axis is that of its largest shift, which is usually a. d33f is along c, with the plane across it clamped. A mean is a third of the trace. The effective polar frequency is that at which one vibration with all the Born charges' strength would give the ions' part of the permittivity. The shifts are means along axis 3, for a field or a strain along it, and linearity is tested only there. Coordinations are Hoppe's effective ones.", "known_errors": ["Mean errors of r²SCAN+rVV10 against measurements at room temperature, with marks that were set beforehand: monoclinic and polar fluorites' static permittivity, 17% on 4 values (mark 25%); bulk yttria-stabilised zirconia's static permittivity, 21% on 4 values (mark 20%) and 44% on 1 change with doping, which misses; doped tetragonal and cubic films' static permittivity, 41% on 6 values (mark 25%), which misses; yttria-stabilised zirconia's optical permittivity, 9% on 1 value (mark 10%).", "For HfO2 and its alloys alone, the sizes were off by these amounts: static permittivity −31 to +145% (8 values).", "For ZrO2 and its alloys alone, the sizes were off by these amounts: static permittivity −11 to +27% (6 values); optical permittivity +9% (1 value).", "Laboratories differ by up to about half on these permittivities. Stiffnesses, piezoelectric constants, strained films and uncompensated vacancies weren't checked against measurements.", "Against denser k-meshes, in one or two doped cells, the semilocal permittivities, stiffnesses and e33 moved by 0.2% at most, and the shears' e by under 2%, but the one k-point splits tetragonal HfO2's two equal principal values by up to 6%.", "In 16 polar cells VASP, along our DFT code's patterns of shifts, differed on average by 2.9% in the ions' part of ε33, 3.7% in e33 and 0.6% in C33.", "In 3 doped hafnias, the standard deviation between two or three quasi-random arrangements was 0 to 2% in the monoclinic phase's mean static permittivity, 1 to 5% in the polar one's, 18 to 39% in the tetragonal one's and 7 to 43% in e33.", "In 5 doped zirconias, the standard deviation between two or three quasi-random arrangements was 0 to 1% in the monoclinic phase's mean static permittivity, 1 to 10% in the polar one's, 2 to 7% in the tetragonal one's and 3 to 32% in e33."], "doubts": ["Some of these results are doubtful; see the notes after them."], "phases": {"polar orthorhombic (Pca2₁)": {"mean_static_permittivity": {"r²SCAN+rVV10": 24.2, "r²SCAN": 25.1, "PBEsol": 25.6, "LDA": 24.0, "HSE06": 24.1}, "static_permittivity_11_22_33": {"r²SCAN+rVV10": [21.0, 25.4, 26.3], "r²SCAN": [21.5, 26.5, 27.1], "PBEsol": [22.2, 27.3, 27.1], "LDA": [20.9, 25.5, 25.6], "HSE06": [20.8, 25.4, 26.2]}, "mean_optical_permittivity": {"r²SCAN+rVV10": 4.92, "r²SCAN": 4.9, "PBEsol": 5.36, "LDA": 5.36, "HSE06": 4.57}, "e33_C_per_m2": {"r²SCAN+rVV10": -1.56, "r²SCAN": -1.37, "PBEsol": -1.45, "LDA": -1.69, "HSE06": -1.3}, "e31_C_per_m2": {"r²SCAN+rVV10": -1.48, "r²SCAN": -1.75, "PBEsol": -1.39, "LDA": -1.04, "HSE06": -1.81}, "e32_C_per_m2": {"r²SCAN+rVV10": -1.86, "r²SCAN": -1.84, "PBEsol": -1.75, "LDA": -1.71, "HSE06": -1.74}, "e15_C_per_m2": {"r²SCAN+rVV10": -0.24, "r²SCAN": -0.3, "PBEsol": -0.24, "LDA": -0.15, "HSE06": -0.32}, "e24_C_per_m2": {"r²SCAN+rVV10": 0.63, "r²SCAN": 0.62, "PBEsol": 0.67, "LDA": 0.69, "HSE06": 0.54}, "d33_pm_per_V": {"r²SCAN+rVV10": -2.6, "r²SCAN": -1.7, "PBEsol": -2.4, "LDA": -3.4, "HSE06": -1.5}, "d31_pm_per_V": {"r²SCAN+rVV10": -1.9, "r²SCAN": -3.3, "PBEsol": -1.8, "LDA": -0.2, "HSE06": -3.8}, "d32_pm_per_V": {"r²SCAN+rVV10": -3.5, "r²SCAN": -3.3, "PBEsol": -3.4, "LDA": -3.4, "HSE06": -2.8}, "d15_pm_per_V": {"r²SCAN+rVV10": -2.9, "r²SCAN": -3.9, "PBEsol": -3.0, "LDA": -1.7, "HSE06": -4.3}, "d24_pm_per_V": {"r²SCAN+rVV10": 7.3, "r²SCAN": 7.4, "PBEsol": 8.4, "LDA": 8.1, "HSE06": 6.2}, "d33f_pm_per_V": {"r²SCAN+rVV10": -4.31, "r²SCAN": -3.74, "PBEsol": -4.13, "LDA": -4.67, "HSE06": -3.4}, "C11_C22_C33_GPa": {"r²SCAN+rVV10": [366, 368, 364], "r²SCAN": [345, 368, 369], "PBEsol": [354, 357, 353], "LDA": [388, 373, 364], "HSE06": [341, 383, 382]}, "C23_C13_C12_GPa": {"r²SCAN+rVV10": [120, 111, 142], "r²SCAN": [121, 103, 132], "PBEsol": [120, 112, 140], "LDA": [126, 128, 159], "HSE06": [125, 100, 131]}, "C44_C55_C66_GPa": {"r²SCAN+rVV10": [86, 83, 116], "r²SCAN": [84, 77, 111], "PBEsol": [80, 78, 110], "LDA": [85, 86, 119], "HSE06": [87, 76, 112]}, "Hill_bulk_and_shear_moduli_GPa": {"r²SCAN+rVV10": [205, 104], "r²SCAN": [199, 101], "PBEsol": [201, 98], "LDA": [216, 104], "HSE06": [201, 103]}, "gap_eV": {"r²SCAN+rVV10": 3.98, "r²SCAN": 4.02, "PBEsol": 3.53, "LDA": 3.5, "HSE06": 5.14}, "lattice_constants_A": {"r²SCAN+rVV10": [5.272, 5.056, 5.097], "r²SCAN": [5.288, 5.067, 5.112], "PBEsol": [5.26, 5.048, 5.088], "LDA": [5.216, 5.012, 5.046], "HSE06": [5.274, 5.058, 5.102]}, "what_explains_them_in_r²SCAN+rVV10": {"volume_per_cation_site_A3": 33.96, "density_g_per_cm3": 6.928, "by_element": {"Sr": {"coordination": 6.3, "bond_A": 2.444, "bader_charge_e": 1.59, "mean_born_charge_e": 2.65, "shift_against_O_pm_per_MV_per_cm": 0.86, "shift_against_O_pm_per_percent_of_strain": -2.37}, "Zr": {"coordination": 6.6, "bond_A": 2.142, "bader_charge_e": 2.68, "mean_born_charge_e": 5.32, "shift_against_O_pm_per_MV_per_cm": 0.92, "shift_against_O_pm_per_percent_of_strain": -1.15}, "Hf": {"coordination": 6.7, "bond_A": 2.132, "bader_charge_e": 2.73, "mean_born_charge_e": 5.28, "shift_against_O_pm_per_MV_per_cm": 0.84, "shift_against_O_pm_per_percent_of_strain": -1.09}, "O": {"coordination": 3.4, "bond_A": 2.141, "bader_charge_e": -1.35, "mean_born_charge_e": -2.65}}, "anions'_mean_polar_shift_A": 0.283, "vacancies'_and_guest_anions'_sites": [{"what": "anion vacancy", "bonded_sites": ["Sr", "Zr", "Zr"], "nearest_dopant_A": 2.0}], "effective_polar_frequency_per_cm": 302, "ions'_part_of_the_permittivity_33": {"linear": 21.4, "between fields of ±1 MV/cm": 21.5}, "with_the_ions_clamped": {"e33_C_per_m2": 0.6, "C33_GPa": 417}, "ions'_part_of_e33_C_per_m2": {"linear": -2.17, "between strains of ±0.5%": -2.17}}}, "tetragonal (P4₂/nmc)": {"mean_static_permittivity": {"r²SCAN+rVV10": 37.5, "r²SCAN": 40.5, "PBEsol": 37.1, "LDA": 39.0, "HSE06": 55.4}, "static_permittivity's_principal_values": {"r²SCAN+rVV10": [27.5, 41.8, 43.3], "r²SCAN": [25.2, 45.8, 50.5], "PBEsol": [27.0, 41.0, 43.4], "LDA": [31.5, 37.0, 48.4], "HSE06": [20.9, 43.6, 101.7]}, "mean_optical_permittivity": {"r²SCAN+rVV10": 4.97, "r²SCAN": 4.94, "PBEsol": 5.42, "LDA": 5.44, "HSE06": 4.59}, "Hill_bulk_and_shear_moduli_GPa": {"r²SCAN+rVV10": [181, 50]}, "gap_eV": {"r²SCAN+rVV10": 4.5, "r²SCAN": 4.52, "PBEsol": 3.96, "LDA": 3.93, "HSE06": 5.67}, "lattice_constants_A": {"r²SCAN+rVV10": [5.1, 5.1, 5.177], "r²SCAN": [5.11, 5.112, 5.203], "PBEsol": [5.092, 5.093, 5.156], "LDA": [5.056, 5.049, 5.091], "HSE06": [5.103, 5.099, 5.207]}, "share_of_Hf_and_Zr_with_eight_bonds_of_those_that_vacancies_allow": {"r²SCAN+rVV10": 0.74, "r²SCAN": 0.74, "PBEsol": 0.66, "LDA": 0.88, "HSE06": 0.55}, "what_explains_them_in_r²SCAN+rVV10": {"volume_per_cation_site_A3": 33.67, "density_g_per_cm3": 6.989, "by_element": {"Sr": {"coordination": 7.4, "bond_A": 2.499, "bader_charge_e": 1.6, "mean_born_charge_e": 2.61, "shift_against_O_pm_per_MV_per_cm": 1.35}, "Zr": {"coordination": 6.7, "bond_A": 2.152, "bader_charge_e": 2.7, "mean_born_charge_e": 5.4, "shift_against_O_pm_per_MV_per_cm": 1.01}, "Hf": {"coordination": 6.7, "bond_A": 2.135, "bader_charge_e": 2.73, "mean_born_charge_e": 5.28, "shift_against_O_pm_per_MV_per_cm": 0.35}, "O": {"coordination": 3.4, "bond_A": 2.151, "bader_charge_e": -1.36, "mean_born_charge_e": -2.69}}, "largest_shear_stress_that_the_held_shape_leaves_GPa": 0.8, "anions'_mean_tetragonal_shift_along_a_b_c_A": [0.06, 0.01, 0.22], "vacancies'_and_guest_anions'_sites": [{"what": "anion vacancy", "bonded_sites": ["Hf", "Hf", "Hf", "Sr"], "nearest_dopant_A": 2.1}], "effective_polar_frequency_per_cm": 234, "ions'_part_of_the_permittivity_33": {"linear": 23.1, "between fields of ±1 MV/cm": 22.1}}}, "monoclinic (P2₁/c)": {"mean_static_permittivity": {"r²SCAN+rVV10": 19.3, "r²SCAN": 19.7, "PBEsol": 20.2, "LDA": 19.0, "HSE06": 19.0}, "static_permittivity's_principal_values": {"r²SCAN+rVV10": [15.9, 20.3, 21.6], "r²SCAN": [16.4, 20.7, 22.0], "PBEsol": [16.7, 21.2, 22.7], "LDA": [15.7, 19.9, 21.5], "HSE06": [16.1, 19.8, 21.0]}, "mean_optical_permittivity": {"r²SCAN+rVV10": 4.76, "r²SCAN": 4.73, "PBEsol": 5.16, "LDA": 5.16, "HSE06": 4.4}, "Hill_bulk_and_shear_moduli_GPa": {"r²SCAN+rVV10": [168, 90]}, "gap_eV": {"r²SCAN+rVV10": 4.1, "r²SCAN": 4.14, "PBEsol": 3.62, "LDA": 3.58, "HSE06": 5.28}, "lattice_constants_A": {"r²SCAN+rVV10": [5.295, 5.129, 5.234], "r²SCAN": [5.331, 5.154, 5.23], "PBEsol": [5.301, 5.131, 5.217], "LDA": [5.246, 5.087, 5.185], "HSE06": [5.328, 5.155, 5.208]}, "what_explains_them_in_r²SCAN+rVV10": {"angles_deg": [90.0, 90.0, 99.0], "volume_per_cation_site_A3": 35.09, "density_g_per_cm3": 6.705, "by_element": {"Sr": {"coordination": 5.7, "bond_A": 2.397, "bader_charge_e": 1.59, "mean_born_charge_e": 2.68, "shift_against_O_pm_per_MV_per_cm": 0.65}, "Zr": {"coordination": 6.6, "bond_A": 2.138, "bader_charge_e": 2.68, "mean_born_charge_e": 5.24, "shift_against_O_pm_per_MV_per_cm": 0.58}, "Hf": {"coordination": 6.7, "bond_A": 2.13, "bader_charge_e": 2.72, "mean_born_charge_e": 5.21, "shift_against_O_pm_per_MV_per_cm": 0.54}, "O": {"coordination": 3.4, "bond_A": 2.139, "bader_charge_e": -1.35, "mean_born_charge_e": -2.62}}, "largest_shear_stress_that_the_held_shape_leaves_GPa": 0.4, "vacancies'_and_guest_anions'_sites": [{"what": "anion vacancy", "bonded_sites": ["Sr", "Zr", "Zr"], "nearest_dopant_A": 2.1}], "effective_polar_frequency_per_cm": 342, "ions'_part_of_the_permittivity_33": {"linear": 15.5, "between fields of ±1 MV/cm": 15.5}}}}, "changes": {"from": "Hf0.25Zr0.75O2, stress-free", "the polar phase's mean static permittivity": {"r²SCAN+rVV10": 0.3, "r²SCAN": 0.4, "PBEsol": 0.3, "LDA": 0.4, "HSE06": 0.4, "methods_agree_on_the_sign": "yes"}, "the polar phase's e33, in C/m²": {"r²SCAN+rVV10": 0.03, "r²SCAN": 0.06, "PBEsol": 0.05, "LDA": 0.0, "HSE06": 0.08, "methods_agree_on_the_sign": "too close to tell"}, "the polar phase's d33 with its plane clamped, in pm/V": {"r²SCAN+rVV10": -0.16, "r²SCAN": -0.05, "PBEsol": -0.08, "LDA": -0.22, "HSE06": 0.03, "methods_agree_on_the_sign": "too close to tell"}, "the tetragonal phase's mean static permittivity": {"r²SCAN+rVV10": -16.0, "r²SCAN": -24.7, "PBEsol": -19.5, "LDA": -3.8, "HSE06": -1.5, "methods_agree_on_the_sign": "yes"}, "the monoclinic phase's mean static permittivity": {"r²SCAN+rVV10": 0.2, "r²SCAN": 0.2, "PBEsol": 0.2, "LDA": 0.0, "HSE06": 0.3, "methods_agree_on_the_sign": "too close to tell"}}, "r²SCAN+rVV10_structure_of_the_polar_phase": {"cell_A": [[10.545, 0.0, 0.0], [0.0, 10.112, 0.0], [0.0, 0.0, 10.193]], "fractional_positions": {"Sr": "0.9993 0.0110 0.0022", "Zr": "0.9821 0.9902 0.5012; 0.0131 0.7594 0.7542; 0.9845 0.4853 0.9980; 0.9819 0.4959 0.5027; 0.0141 0.2602 0.7431; 0.0098 0.2662 0.2688; 0.7662 0.9894 0.7488; 0.7650 0.9890 0.2493; 0.7386 0.7604 0.0018; 0.7336 0.7592 0.5005; 0.7638 0.4900 0.7514; 0.7639 0.4928 0.2479; 0.7297 0.2561 0.0002; 0.4833 0.9874 0.0010; 0.4822 0.9885 0.5010; 0.4836 0.4923 0.4980; 0.5162 0.2574 0.7478; 0.5133 0.2568 0.2502; 0.2635 0.9850 0.7546; 0.2316 0.7581 0.5009; 0.2652 0.4943 0.7464; 0.2641 0.4919 0.2458; 0.2528 0.2613 0.9881; 0.2362 0.2559 0.4971", "Hf": "0.0144 0.7579 0.2492; 0.7291 0.2564 0.4984; 0.5172 0.7576 0.7511; 0.5156 0.7582 0.2499; 0.4880 0.4950 0.9984; 0.2633 0.9862 0.2540; 0.2345 0.7551 0.0002", "O": "0.8638 0.8521 0.8706; 0.8818 0.8534 0.6237; 0.8669 0.8551 0.3770; 0.8755 0.8412 0.1317; 0.9335 0.5850 0.8201; 0.8145 0.5904 0.5708; 0.9311 0.5888 0.3208; 0.8149 0.5823 0.0652; 0.8660 0.3494 0.8749; 0.8807 0.3559 0.6228; 0.8627 0.3554 0.3775; 0.8884 0.3493 0.1264; 0.9278 0.0924 0.7875; 0.8102 0.0854 0.5544; 0.9374 0.0862 0.3071; 0.8023 0.0949 0.0760; 0.6143 0.8935 0.8763; 0.6310 0.8925 0.6251; 0.6136 0.8916 0.3750; 0.6305 0.8937 0.1258; 0.6820 0.6586 0.8186; 0.5643 0.6590 0.5706; 0.6807 0.6579 0.3201; 0.5671 0.6589 0.0727; 0.6147 0.3948 0.8733; 0.6332 0.3921 0.6238; 0.6141 0.3928 0.3742; 0.6337 0.3926 0.1241; 0.6778 0.1570 0.8199; 0.5640 0.1578 0.5697; 0.6798 0.1591 0.3201; 0.5538 0.1605 0.0684; 0.3694 0.8514 0.8771; 0.3820 0.8544 0.6280; 0.3655 0.8526 0.3762; 0.3849 0.8553 0.1264; 0.4339 0.5917 0.8205; 0.3159 0.5904 0.5691; 0.4301 0.5894 0.3163; 0.3163 0.5849 0.0667; 0.3710 0.3597 0.8682; 0.3847 0.3547 0.6199; 0.3629 0.3558 0.3692; 0.3884 0.3583 0.1198; 0.4226 0.0957 0.8280; 0.3137 0.0893 0.5739; 0.4287 0.0889 0.3214; 0.2939 0.0861 0.0729; 0.1274 0.8802 0.8710; 0.1301 0.8957 0.6247; 0.1146 0.8925 0.3763; 0.1428 0.8754 0.1346; 0.1807 0.6517 0.8244; 0.0661 0.6590 0.5744; 0.1813 0.6554 0.3246; 0.0710 0.6439 0.0785; 0.1205 0.3904 0.8747; 0.1351 0.3924 0.6232; 0.1155 0.3986 0.3758; 0.1323 0.3547 0.1221; 0.1693 0.1491 0.8355; 0.0635 0.1650 0.5586; 0.1786 0.1563 0.3170"}}, "notes_on_the_results": {"doubts": ["In r²SCAN+rVV10, r²SCAN, PBEsol and HSE06 the tetragonal cell has distorted with the cell's own period, and only 55 to 74% of the Hf and Zr that could have eight bonds keep them. That can halve its permittivity."]}, "run_times": ["one phase's search with PET-MAD, and its r²SCAN+rVV10 relaxations in our DFT code, 6 runs (95 atoms): 433 to 2,041 s each on 8 vCPUs (AMD EPYC, Intel Xeon).", "r²SCAN+rVV10 relaxations and responses to fields and strains, for 3 phases, in our DFT code (95 atoms): 3,244 s on 16 vCPUs (AMD EPYC).", "the phases relaxed again in r²SCAN, in our DFT code, with steps from PET-MAD (95 atoms): 234 s on 8 vCPUs (Intel Xeon).", "r²SCAN relaxations and responses to fields and strains, for 3 phases, in our DFT code (95 atoms): 1,891 s on 16 vCPUs (AMD EPYC).", "the phases relaxed again in PBEsol, in our DFT code, with steps from PET-MAD (95 atoms): 403 s on 8 vCPUs (Intel Xeon).", "PBEsol relaxations and responses to fields and strains, for 3 phases, in our DFT code (95 atoms): 999 s on 16 vCPUs (AMD EPYC).", "the phases relaxed again in LDA, in our DFT code, with steps from PET-MAD (95 atoms): 127 s on 8 vCPUs (AMD EPYC).", "LDA relaxations and responses to fields and strains, for 3 phases, in our DFT code (95 atoms): 1,178 s on 16 vCPUs (AMD EPYC).", "HSE06 relaxations and responses to fields and strains, for 3 phases, in our DFT code (95 atoms): 418 s on one H100."]}